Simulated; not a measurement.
{"formula": "TiNb2Ir9", "space_group": "P4/mmm", "property": "Mössbauer parameters", "of": {"nucleus": "193Ir"}, "method": {"name": "r²SCAN", "program": "dft", "known_error": "These runs use's own PAW data, which differ from the ground state's."}, "notes": ["Spin–orbit coupling is left out, which can move the gradients at and beside Ir. In our tests it moved some heavy elements' by next to nothing, and Bi's in Bi₂Se₃ by over half."], "caution": "Some of these results are doubtful; see the notes after them.", "values": {"sites": {"Ir1": {"isomer_shift_mm_per_s": 0.57, "quadrupole_splitting_mm_per_s": -0.68, "Vzz_1e21_V_per_m2": -4.38, "asymmetry": 0, "Vzz_axis": "along c"}, "Ir2": {"isomer_shift_mm_per_s": 0.59, "quadrupole_splitting_mm_per_s": -0.34, "Vzz_1e21_V_per_m2": -2.17, "asymmetry": 0.17, "Vzz_axis": "at right angles to c"}, "Ir3": {"isomer_shift_mm_per_s": 0.67, "quadrupole_splitting_mm_per_s": -0.33, "Vzz_1e21_V_per_m2": -2.12, "asymmetry": 0, "Vzz_axis": "along c"}, "Ir4": {"isomer_shift_mm_per_s": 0.66, "quadrupole_splitting_mm_per_s": -0.58, "Vzz_1e21_V_per_m2": -3.76, "asymmetry": 0.15, "Vzz_axis": "at right angles to c"}}, "mean_isomer_shift_mm_per_s": 0.64}, "structure": {"cell": {"a": 3.883, "c": 11.651}, "sites": [["Ti", "1a", 0, 0, 0], ["Nb", "2g", 0, 0, 0.3304], ["Ir", "1c", 0.5, 0.5, 0], ["Ir", "2e", 0, 0.5, 0.5], ["Ir", "2h", 0.5, 0.5, 0.3328], ["Ir", "4i", 0, 0.5, 0.1654]], "relaxed_in": "r²SCAN", "starting_structure": "a calculated one from the Alexandria database"}, "ground_state": {"method": "r²SCAN", "program": "dft", "energy_above_hull_meV_per_atom": 0, "magnetic_order": "none"}, "notes_on_the_results": {"notes": ["The parameters are for atoms at rest. Velocities are for the γ ray of 73 keV. The splitting has the sign of eQVzz, for the ground level's tabulated quadrupole moment Q of +751 mb (Stone, IAEA, INDC(NDS)-0833, 2021). A site's number counts its element's sites in the structure's order.", "At Ir1, a coarser mesh of k-points changes the quadrupole splitting by 0.04 mm/s.", "At Ir2, a coarser mesh of k-points changes the quadrupole splitting by 0.03 mm/s.", "At Ir3, a coarser mesh of k-points changes the quadrupole splitting by 0.03 mm/s.", "At Ir4, a coarser mesh of k-points changes the quadrupole splitting by 0.04 mm/s.", "By Löwdin's projections in the DFT code, Ir1's d orbitals hold 7.91 electrons, and dxy + dx²−y² − (dxz + dyz)/2 − dz² is +0.06, with z along the axis of Vzz; Ir2's d orbitals hold 7.89 electrons, and dxy + dx²−y² − (dxz + dyz)/2 − dz² is +0.03, with z along the axis of Vzz; Ir4's d orbitals hold 7.90 electrons, and dxy + dx²−y² − (dxz + dyz)/2 − dz² is +0.04, with z along the axis of Vzz. These counts move charge from anions to cations, so they compare only between sites with like neighbours, and to about 0.03 electron. A positive imbalance makes Vzz more positive, but uneven p orbitals, which aren't counted, often outweigh it.", "The isomer shift is against Ir metal, from the density at the nucleus by a straight line that is fitted to the measured shifts of 7 sites. So few sites make the known error itself unsure, and five of them are complex ions, which we calculated in salts of our own choice."]}, "run_times": {"this_property": ["r²SCAN single point with electric field gradients (12 atoms, 1,024 k-points): 82 s on 4 vCPUs (Intel Xeon).", "r²SCAN single point with electric field gradients on a coarser k-mesh as a check (12 atoms, 486 k-points): 47 s on 4 vCPUs (Intel Xeon).", "r²SCAN single point (12 atoms, 486 k-points): 28 s on 4 vCPUs (AMD EPYC).", "Together these used 10 vCPU-minutes."]}}